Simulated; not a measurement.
{"formula": "Sr2Ag3Ge", "space_group": "Pmm2", "property": "optical response and colour of a metal", "method": {"name": "r²SCAN", "program": "dft", "known_error": "In our tests on 21 metals, its reflectance near 633 nm missed the measured one by 4 percentage points in the median, but by 19 to 28 in copper, TiN and AuAl₂, and in an earlier test by 38 in VN."}, "notes": ["The spectrum is that of independent particles, without local fields or spin–orbit coupling. The free electrons' damping isn't calculated, but taken as 0.1 eV. The transitions between bands are smeared by 0.1 eV, and their lifetimes, which would smooth peaks and dips, are left out.", "A reflectance is a flat surface's at normal incidence, and the colour is that of its mirror reflection in daylight. They and ε are means over polarisations. The film is free-standing and has that mean ε, and the sunlight is AM1.5G. The sphere is far smaller than the wavelength, and a value for a range is a mean over photon energy. The dip is the lowest clear local minimum from 390 to 750 nm, and its place is only rough.", "r²SCAN puts the filled d bands of Ag too high, so any transitions from them begin too low, in a true metal by some tenths of an eV.", "The lowest plasmon is taken as the first energy at which ε₁ rises through zero with an ε₂ under 2, or under 5 if that zero is sharp. The strongest peak of energy loss can lie far higher. Over 8 eV ε₁ often grazes zero, so the plasmon can be many eV wide, and another zero could have counted. Its energy hasn't been tested against measurement."], "values": {"unscreened_plasma_energy_of_free_electrons_eV": 4.19, "least_unscreened_plasma_energy_over_polarisations_eV": 3.77, "polarisation_of_plasmon_and_onset": "along a", "lowest_plasmon_eV": 10.58, "interband_onset_eV": null, "reflectance_percent": {"450 nm": 54, "550 nm": 50, "633 nm": 43, "650 nm": 43}, "permittivity_at_633_nm": {"ε1": 0.98, "ε2": 15}, "dip_in_reflectance": {"wavelength_nm": 660, "reflectance_percent": 43}, "interband_ε2": {"0.5 eV": 16, "0.75 eV": 25, "1 eV": 29, "1.25 eV": 18, "1.5 eV": 11, "2 eV": 15, "3 eV": 6.6, "5 eV": 3.6}, "colour_CIELAB": {"L*": 76, "a*": -5, "b*": -5, "C*": 7}, "sunlight_absorbed_by_an_opaque_piece_percent": 42, "daylight_through_a_10_nm_film_percent": 32, "width_of_hyperbolic_range_eV": 0.0, "absorption_of_a_small_sphere_in_water_um2_per_um3": {"400 to 700 nm": 25, "700 to 1350 nm": 12}, "mean_interband_ε2_from_800_to_2500_nm": 21}, "structure": {"cell": {"a": 4.084, "b": 4.699, "c": 8.103}, "sites": [["Sr", "1a", 0, 0, 0], ["Sr", "1b", 0, 0.5, 0.5056], ["Ag", "1c", 0.5, 0, 0.3396], ["Ag", "1c", 0.5, 0, 0.6856], ["Ag", "1d", 0.5, 0.5, 0.1572], ["Ge", "1d", 0.5, 0.5, 0.8278]], "relaxed_in": "r²SCAN", "starting_structure": "a calculated one from the Alexandria database"}, "ground_state": {"method": "r²SCAN", "program": "dft", "energy_above_hull_meV_per_atom": 51, "magnetic_order": "none"}, "notes_on_the_results": {"notes": ["The free electrons' plasma energy is 4.19 eV (4.7 along a, 3.8 along b and 4.1 along c). The plasmon is given for light polarised along a, where the crystal conducts best. That polarisation's ε₁ first rises through zero at 1.90 eV, but with an ε₂ of 3.5 that is too damped to count as a plasmon. With such a loss a zero counts only if its width is under a fifth of its energy, and this one's width is 0.58 eV. The lowest zero that is sharp, or has little loss, is the plasmon at 10.58 eV.", "Up to 8 eV, the mean ε₂ of the transitions between bands has local peaks of 30 at 1.0 eV, 15 at 2.1 eV and 4.3 at 5.5 eV. For light polarised along a, the ε₂ of the transitions between bands is already over 1 at 0.3 eV, the lowest energy that is looked at, so no onset is given. A clear window, in which it stays under 1 just above the plasmon, is looked for only where the plasmon lies under 5 eV.", "At 633 nm, by axis, ε is 0.74 + 3.5i along a, 5.1 + 23i along b and −2.9 + 17i along c. Depending on the polarisation, it reflects 22% along a, 53% along b and 55% along c, a contrast of 33 points.", "Between 0.5 and 5 eV, a small sphere of it in water absorbs with its most prominent peak at 4.44 eV, where its cross-section for each volume is 87 μm² per μm³ and ε is −1.3 + 3.0i for the polarisation that absorbs most. The sphere's plasmon needs ε₁ near −3.5 and a small ε₂.", "From 1.61 eV to 3.21 eV, ε₁ is negative for one polarisation and positive for another, and that is the widest of several such stretches. But to count as hyperbolic it has to be larger in size than ε₂ in both, and no such range is 0.05 eV wide. Within that stretch it comes nearest at 2.56 eV, where ε is 4.4 + 6.1i along a, −8.6 + 11i along b and −8.8 + 7.4i along c."]}, "run_times": {"this_property": ["r²SCAN single point with independent-particle optics (6 atoms, 392 k-points, 196-point k-mesh for the optics, 101 bands, k·p interpolation between the k-points): 78 s on 4 vCPUs (AMD EPYC)."]}}